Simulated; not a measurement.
{"formula": "MgSn5Te6", "space_group": "C2/m", "property": "lattice thermal conductivity", "of": {"temperature_K": 300}, "method": {"name": "the phonons' Boltzmann equation with three-phonon, four-phonon and isotope scattering, and wave-like tunnelling between branches, on forces from r²SCAN+rVV10", "program": "The DFT code, phono3py 4.13 and FourPhonon 1.3, with our own scripts for the force constants", "known_error": "In our test of r²SCAN near 300 K on 7 crystals with such strongly damped phonons, it was typically a factor of 1.4 from the measured value, and mostly too low."}, "notes": ["The crystal is taken as perfectly ordered, and any mixing of its elements on one kind of site, as in a solid solution, would usually lower the conductivity, and greatly if their masses differ widely.", "The conductivity is a mean over directions, for the perfect lattice as it is at 0 K, whether or not that survives to this temperature.", "The force constants were fitted to the forces in 118 randomly displaced supercells, with Born charges found by perturbation theory with r²SCAN.", "The strongest bonds set the cubic forces' share, which says little of a loosely held atom.", "The carriers' medians are weighted by the heat that each mode carries, and that of the free path needn't be the product of the other two. These medians follow whichever modes still carry the heat, so more scattering can raise them.", "Branches are counted from the lowest at each wavevector.", "The phonons' mesh has 810 wavevectors, and a listed mode's share of the heat is that of all its equivalent wavevectors together. The modes nearest Γ also stand for the longer waves that the mesh misses, so their shares, and those of the lowest frequencies, depend on the mesh. The four-phonon rates are sampled at random, so the lifetime and share of a mode that is scattered mostly that way can be far off.", "Tunnelling between branches is in the conductivity, and is left out of the shares of the heat and of the medians.", "This cell is nearly made up of copies of a smaller one, whose branches it folds together, so tunnelling's share isn't settled. In our test, on structures that a learned potential relaxed and with its forces, practically pure MgO, Si and AlN in cells of 16 to 64 atoms got 11 to 25% less conductivity than in their own cells, and up to 22% of it counted as tunnelling, against under 1%.", "An element's sites are numbered in the order in which the structure lists them.", "Wavevectors q are in the reciprocal axes of the conventional cell. After ≡ comes the shortest equivalent one.", "The values leave out spin–orbit coupling."], "caution": "Some of these results are doubtful; see the notes after them.", "values": {"conductivity_W_per_m_K": 1.2, "conductivity_by_axis_W_per_m_K": {"a": 1.3, "b": 1.2, "c": 1.3}, "principal_conductivities_W_per_m_K": [1.1, 1.2, 1.4], "isotopically_pure_conductivity_W_per_m_K": 1.2, "conductivity_in_100_nm_grains_W_per_m_K": 1.1, "conductivity_by_axis_within_one_100_nm_grain_W_per_m_K": {"a": 1.1, "b": 1.0, "c": 1.2}, "frequency_below_which_heat_is_carried_in_100_nm_grains_cm-1": {"50%": 38, "90%": 85}, "percent_of_heat_by_the_lowest_three_branches_in_100_nm_grains": 63, "lattice_thermal_diffusivity_mm2_per_s": 0.93, "isochoric_heat_capacity_MJ_per_m3_K": 1.32, "heat_carriers": {"median_free_path_nm": 10, "median_speed_km_per_s": 1.5, "median_lifetime_ps": 4.9, "percent_of_heat_capacity_that_carries_half_the_heat": 1.9}, "frequency_below_which_heat_is_carried_cm-1": {"50%": 34, "90%": 82}, "percent_of_heat_by_frequency_cm-1": {"0 to 10": 5, "10 to 20": 20, "20 to 30": 18, "30 to 40": 18, "40 to 50": 14, "50 to 60": 5, "60 to 70": 4, "70 to 80": 5, "80 to 90": 5, "90 to 100": 3, "over 100": 3}, "percent_of_heat_by_branch": {"1": 35, "2": 22, "3": 12, "4": 4, "5": 2, "6": 2, "7 to 36": 23}, "modes_that_carry_the_most_heat": [{"branch": 1, "at": "q = (1/9, 1/5, 0)", "equivalent_wavevectors": 4, "frequency_cm-1": 11, "speed_km_per_s": 1.6, "lifetime_ps": 77, "percent_of_heat": 2.1}, {"branch": 1, "at": "q = (0, 1/5, 0)", "equivalent_wavevectors": 2, "frequency_cm-1": 8, "speed_km_per_s": 1.5, "lifetime_ps": 140, "percent_of_heat": 1.9}, {"branch": 2, "at": "q = (1/9, 0, −1/9)", "equivalent_wavevectors": 2, "frequency_cm-1": 9, "speed_km_per_s": 1.5, "lifetime_ps": 140, "percent_of_heat": 1.9}, {"branch": 1, "at": "q = (0, 1/5, 1/9)", "equivalent_wavevectors": 4, "frequency_cm-1": 11, "speed_km_per_s": 1.6, "lifetime_ps": 64, "percent_of_heat": 1.8}, {"branch": 1, "at": "q = (1/9, 0, −1/9)", "equivalent_wavevectors": 2, "frequency_cm-1": 9, "speed_km_per_s": 1.5, "lifetime_ps": 120, "percent_of_heat": 1.6}, {"branch": 3, "at": "q = (1/9, 0, 0)", "equivalent_wavevectors": 2, "frequency_cm-1": 17, "speed_km_per_s": 3.3, "lifetime_ps": 20, "percent_of_heat": 1.3}, {"branch": 2, "at": "q = (0, 1/5, 1/9)", "equivalent_wavevectors": 4, "frequency_cm-1": 15, "speed_km_per_s": 3.1, "lifetime_ps": 11, "percent_of_heat": 1.1}, {"branch": 3, "at": "q = (0, 0, 1/9)", "equivalent_wavevectors": 2, "frequency_cm-1": 16, "speed_km_per_s": 3.2, "lifetime_ps": 17, "percent_of_heat": 1.0}], "heat_capacity_weighted_anharmonic_linewidth_percent_of_frequency": 6.8, "that_linewidth_without_four_phonon_scattering_percent": 4.5, "cubic_forces_at_classical_thermal_displacements_percent_of_harmonic": 26, "four_phonon_percent_of_heat_carrying_phonons_scattering": 17, "tunnelling_percent_of_conductivity": null}, "structure": {"cell": {"a": 7.681, "b": 13.292, "c": 7.7, "beta": 109.5}, "sites": [["Mg", "2a", 0, 0, 0], ["Sn", "2d", 0, 0.5, 0.5], ["Sn", "4g", 0, 0.3329, 0], ["Sn", "4h", 0, 0.166, 0.5], ["Te", "4i", 0.2407, 0, 0.7546], ["Te", "8j", 0.2408, 0.1602, 0.2406]], "relaxed_in": "r²SCAN+rVV10", "starting_structure": "a calculated one from the Alexandria database"}, "ground_state": {"method": "r²SCAN+rVV10", "program": "dft", "energy_above_hull_meV_per_atom": 20, "magnetic_order": "none"}, "notes_on_the_results": {"notes": ["The direction of the lowest principal value lies 33° from the normal to b and c.", "The conductivity would be 19% higher without four-phonon scattering, and unchanged in the relaxation-time approximation.", "Our own correction for the longest sound waves, which phono3py's mesh samples poorly, gives 6% of the conductivity.", "The grains' walls are taken to scatter every phonon. The conductivity in grains includes 0.38 W/(m K) of tunnelling, which was calculated again with the walls' scattering added to the modes' widths. The values by axis within one grain include tunnelling.", "Tunnelling isn't calculated again for the mean values without four-phonon scattering and with one isotope of each element, but is held at 0.38 W/(m K).", "By the fitted force constants, the lowest optical mode at Γ is 37 cm⁻¹, with 56% of its kinetic energy on Sn (23% on Sn2 and 22% on Sn3) and 44% on Te (30% on Te2 and 14% on Te1); and the lowest mode of the waves that double the cell, at the zone-boundary point q = (1, 0, 0) ≡ (0, 1, 0), is 34 cm⁻¹, with 56% of its kinetic energy on Sn (30% on Sn2 and 26% on Sn3) and 44% on Te (44% on Te2). Under 40 cm⁻¹ the fit can be off by tens of cm⁻¹, and can hide a weak instability. A mode can be low because its atoms are heavy, so these shares needn't show which atom is held most loosely.", "At 300 K its phonons are strongly damped. Heat then also shifts their frequencies, which is left out, and can change the value by a third or more.", "The fitted force constants give no imaginary phonon.", "Its harmonic spectrum, by frozen waves, leaves it unsettled whether any mode is imaginary.", "The remaining notes are on the crystal's structure and ground state.", "In r²SCAN+rVV10, a gap as narrow as this crystal's is often half the real one, or less."]}, "run_times": {"this_property": ["Drawing of randomly displaced supercells: 2 s on 4 vCPUs (AMD EPYC).", "r²SCAN+rVV10 single point, 122 runs: from 14 s (48 atoms, 12 k-points) to 2.5 min (48 atoms, 24 k-points) on 16 vCPUs, summing to 1.7 h.", "r²SCAN DFPT permittivity and Born charges with their ground state (12 atoms, 96 k-points, 525-point k-mesh for the density and further k-points of its own for the field's response): 7.7 min on 16 vCPUs (AMD EPYC).", "phono3py and FourPhonon, phonon Boltzmann transport with three-phonon scattering and randomly sampled four-phonon processes, after a fit of force constants to given forces (12 atoms, 810 three-phonon q-points): 5.6 min on 16 vCPUs (AMD EPYC).", "Together these used 31 vCPU-hours."]}}